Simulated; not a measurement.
{"formula": "MgScTa2N4", "space_group": "P2/m", "property": "electric field gradients and quadrupole couplings", "method": {"name": "r²SCAN", "program": "dft", "known_error": "In our tests on 74 crystals, 83 quadrupole couplings of various elements lay typically 10% from the measured ones, and within 25% four times in five, though small ones can be far off."}, "notes": ["The gradients are for atoms at rest. Vzz is the tensor's principal value of largest size. A coupling is the size of eQVzz/h, for the isotope's tabulated quadrupole moment Q (Stone, IAEA, INDC(NDS)-0833, 2021). A site's number counts its element's sites in the structure's order.", "Spin–orbit coupling is left out, which can move the gradients at and beside Ta. In our tests it moved some heavy elements' by next to nothing, and Bi's in Bi₂Se₃ by over half."], "caution": "Some of these results are doubtful; see the notes after them.", "values": {"sites": {"Mg": {"Vzz_1e21_V_per_m2": -0.1, "asymmetry": 0.61, "isotope": "25Mg", "quadrupole_coupling_size_MHz": 0.484, "highest_NQR_line_MHz": 0.137}, "Sc": {"Vzz_1e21_V_per_m2": 0.2, "asymmetry": 0.86, "Vzz_axis": "at 62° to its shortest bond (to N)", "isotope": "45Sc", "quadrupole_coupling_size_MHz": 1.04, "highest_NQR_line_MHz": 0.206}, "Ta1": {"Vzz_1e21_V_per_m2": -7.34, "asymmetry": 0.22, "isotope": "181Ta", "quadrupole_coupling_size_MHz": 562, "highest_NQR_line_MHz": 120}, "Ta2": {"Vzz_1e21_V_per_m2": -4.83, "asymmetry": 0.09, "isotope": "181Ta", "quadrupole_coupling_size_MHz": 370, "highest_NQR_line_MHz": 79.3}, "N1": {"Vzz_1e21_V_per_m2": 0.58, "asymmetry": 0.26, "isotope": "14N", "quadrupole_coupling_size_MHz": 0.288, "highest_NQR_line_MHz": 0.235}, "N2": {"Vzz_1e21_V_per_m2": -0.64, "asymmetry": 0.15, "isotope": "14N", "quadrupole_coupling_size_MHz": 0.317, "highest_NQR_line_MHz": 0.25}}}, "structure": {"cell": {"a": 5.322, "b": 3.076, "c": 5.468, "beta": 108.92}, "sites": [["Mg", "1a", 0, 0, 0], ["Sc", "1e", 0.5, 0.5, 0], ["Ta", "1f", 0, 0.5, 0.5], ["Ta", "1g", 0.5, 0, 0.5], ["N", "2m", 0.244, 0, 0.7457], ["N", "2n", 0.2489, 0.5, 0.2555]], "relaxed_in": "r²SCAN", "starting_structure": "a calculated one from the Alexandria database"}, "ground_state": {"method": "r²SCAN", "program": "dft", "energy_above_hull_meV_per_atom": 119, "magnetic_order": "none"}, "notes_on_the_results": {"notes": ["At Mg, Ta1, Ta2, N1 and N2, a coarser mesh of k-points may change the gradient by up to a quarter, or by 0.04 × 10²¹ V/m² where it is small.", "Where the asymmetry is near 1, Vzz's sign and axis say little."]}, "run_times": {"this_property": ["r²SCAN single point with electric field gradients, 2 runs (8 atoms): 11 s (2,112 k-points) and 17 s (4,620 k-points) on 16 vCPUs (AMD EPYC)."]}}